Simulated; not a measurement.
{"formula": "HfZr6Bi2", "space_group": "P-62m", "property": "electric field gradients and quadrupole couplings", "method": {"name": "r²SCAN", "program": "dft", "known_error": "In our tests on 74 crystals, 83 quadrupole couplings of various elements lay typically 10% from the measured ones, and within 25% four times in five, though small ones can be far off."}, "notes": ["The gradients are for atoms at rest. Vzz is the tensor's principal value of largest size. A coupling is the size of eQVzz/h, for the isotope's tabulated quadrupole moment Q (Stone, IAEA, INDC(NDS)-0833, 2021, and for Bi arXiv:2503.19488). A site's number counts its element's sites in the structure's order. The gradients are calculated with harder PAW data than usual, which can change the gradients at elements other than Bi by about a tenth.", "Spin–orbit coupling is left out, which can move the gradients at and beside Hf and Bi. In our tests it moved some heavy elements' by next to nothing, and Bi's in Bi₂Se₃ by over half."], "caution": "Some of these results are doubtful; see the notes after them.", "structure": {"cell": {"a": 7.876, "c": 3.99}, "sites": [["Hf", "1a", 0, 0, 0], ["Zr", "3f", 0.4009, 0, 0], ["Zr", "3g", 0.7533, 0, 0.5], ["Bi", "2d", "1/3", "2/3", 0.5]], "relaxed_in": "r²SCAN", "starting_structure": "a calculated one from the Alexandria database"}, "values": {"sites": {"Hf": {"Vzz_1e21_V_per_m2": 6.75, "asymmetry": 0.0, "isotope": "177Hf", "quadrupole_coupling_size_MHz": 550, "highest_NQR_line_MHz": 118}, "Zr1": {"Vzz_1e21_V_per_m2": -7.92, "asymmetry": 0.18, "isotope": "91Zr", "quadrupole_coupling_size_MHz": 33.7, "highest_NQR_line_MHz": 10.0}, "Zr2": {"Vzz_1e21_V_per_m2": -3.57, "asymmetry": 0.25, "isotope": "91Zr", "quadrupole_coupling_size_MHz": 15.2, "highest_NQR_line_MHz": 4.5}, "Bi": {"Vzz_1e21_V_per_m2": 7.48, "asymmetry": 0.0, "Vzz_axis": "along c", "isotope": "209Bi", "quadrupole_coupling_size_MHz": 76.4, "highest_NQR_line_MHz": 12.7}}}, "ground_state": {"method": "r²SCAN", "program": "dft", "energy_above_hull_meV_per_atom": 60, "magnetic_order": "none"}, "notes_on_the_results": {"notes": ["By Löwdin's projections, Bi's p orbital along the axis of Vzz holds 1.25 electrons, and the two across it 1.27 each on average. These counts move charge from anions to cations, so they compare only between sites with like neighbours, and to about 0.03 electron. In our tests an imbalance of under 0.2 electron followed the gradient poorly.", "At Hf, Zr1 and Zr2, a coarser mesh of k-points may change the gradient by up to a quarter, or by 0.04 × 10²¹ V/m² where it is small."]}, "run_times": {"this_property": ["r²SCAN single point with electric field gradients (9 atoms, 2,541 k-points, 800 eV cutoff): 59 s on 16 vCPUs (AMD EPYC).", "r²SCAN single point with electric field gradients (9 atoms, 1,024 k-points, 800 eV cutoff): 2.1 min on 4 vCPUs (AMD EPYC).", "r²SCAN single point (9 atoms, 637 k-points): 45 s on 4 vCPUs (AMD EPYC).", "Together these used 27 vCPU-minutes."]}}